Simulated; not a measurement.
{"formula": "Ag2Nb4O11", "space_group": "R-3c", "property": "refractive index and optical absorption", "method": {"name": "r²SCAN by independent particles, moved to HSE06's gap, without excitons, local fields, phonons or spin–orbit coupling", "program": "dft", "known_error": "In our tests on 54 crystals with direct gaps over 1.2 eV, it missed the refractive index measured below the gap by 3% on average, while Abbe numbers were about a quarter too high, and absorption near the edge was often only half the measured."}, "notes": ["The onsets share the error of HSE06's gap. In our tests on 25 oxides of early transition metals to which it gave 2 to 4 eV, HSE06 missed the measured gap, mostly an edge of absorption, by 0.4 eV on average, and was usually too wide.", "Coordinates of k are in the reciprocal axes of the conventional cell.", "The remaining notes are on the crystal's structure and ground state.", "A measured crystal that otherwise matches it is reported with a distortion to a lower symmetry, which the calculated one lacks.", "r²SCAN puts Cu's and Ag's filled d levels too high, so such a compound's gap is typically 0.8 to 1.5 eV too narrow, and can close."], "values": {"refractive_index_at_long_wavelengths": 2.39, "electronic_permittivity": 5.71, "refractive_index_at_589_nm": 2.5, "refractive_index_at_589_nm_by_polarisation": {"across c": 2.45, "along c": 2.61}, "birefringence_at_long_wavelengths": 0.118, "birefringence_at_589_nm": 0.16, "abbe_number": 16, "onset_of_direct_absorption_at_1_per_μm_eV": 3.66, "onset_above_band_gap_eV": 0.09, "onset_of_direct_absorption_at_10_per_μm_eV": 3.74, "direct_absorption_at_589_nm_per_μm": 0, "efficiency_of_an_ideal_solar_cell_0.5_μm_thick_by_direct_absorption_percent": 0.7}, "structure": {"cell": {"a": 6.218, "c": 36.953}, "sites": [["Ag", "12c", 0, 0, 0.1702], ["Nb", "6b", 0, 0, 0], ["Nb", "18e", 0.3628, 0, 0.25], ["O", "12c", 0, 0, 0.0933], ["O", "18e", 0.7533, 0, 0.25], ["O", "36f", 0.0354, 0.2773, 0.531]], "relaxed_in": "r²SCAN", "starting_structure": "a calculated one from the Materials Project"}, "ground_state": {"method": "r²SCAN", "program": "dft", "energy_above_hull_meV_per_atom": 8, "magnetic_order": "none"}, "notes_on_the_results": {"notes": ["Every transition is moved up by 1.08 eV, which makes the least direct gap 3.60 eV, as in HSE06. The band gap in HSE06 is 3.58 eV, and without phonons nothing is absorbed between the two.", "The transition across r²SCAN's least direct gap, at a point near k = (0.2, 0.2, 0), is weak: its Kane energy 2|p|²/m is 0.05 eV, as a mean over polarisations (0.02 across c and 0.11 along c). The first transition at that point whose mean Kane energy is 1 eV or more lies 1.61 eV higher.", "The polarisations' onsets lie close together: their spread, from where one reaches 1 per μm to where all do, is 0.07 eV.", "Up to 11 eV, the mean ε₂, smoothed, has peaks of 8.4 at 5.8 eV and 5.0 at 8.7 eV."]}, "run_times": {"this_property": ["HSE06 single point with band energies (34 atoms, 32 k-points, bands at 4 k-points): 66 s on 16 vCPUs (AMD EPYC).", "r²SCAN single point with independent-particle optics, 2 runs (34 atoms, 49 k-points): 33 s (1 k-point for the optics, 91 empty bands) and 7.8 min (133 empty bands) on 4 vCPUs (AMD EPYC).", "Together these used 51 vCPU-minutes."]}}